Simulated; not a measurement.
{"formula": "Tm6RuO12", "space_group": "R-3", "property": "band gap", "method": {"name": "HSE06, without phonons or spin–orbit coupling", "program": "our DFT code", "known_error": "In our one test on a magnet of a 4d or 5d metal HSE06's gap was about 2 eV wider than the measured one, and in 44 magnetic insulators of 3d metals it missed by 0.7 eV on average."}, "notes": ["Real 4f levels can lie within the gap, and absorb light below it.", "Coordinates of k are in the reciprocal axes of the conventional cell.", "The remaining notes are on the crystal's structure and ground state.", "Tm is calculated as trivalent, with its 4f electrons held in the core, so their moment and levels are left out. Its PAW file is pslibrary's, regenerated with an added f projector that was set by agreement with VASP.", "Without a U, r²SCAN can turn an insulating oxide or halide with moments into a metal.", "r²SCAN can give a metal moments that are too large, or that the real one lacks, and can choose the wrong order."], "caution": "Some of these results are doubtful; see the notes after them.", "values": {"band_gap_eV": 0.94, "gap_type": "direct", "valence_top_at": "zone-boundary point k = (0.5, 0, 0.5)", "conduction_bottom_at": "zone-boundary point k = (0.5, 0, 0.5)", "least_direct_gap_eV": 0.94}, "structure": {"cell": {"a": 9.573, "c": 9.137}, "sites": [["Tm", "18f", 0.042, 0.2551, 0.6435], ["Ru", "3a", 0, 0, 0], ["O", "18f", 0.0323, 0.2226, 0.3999], ["O", "18f", 0.039, 0.1872, 0.8873]], "relaxed_in": "r²SCAN", "starting_structure": "a calculated one from the Alexandria database"}, "ground_state": {"method": "r²SCAN", "program": "our DFT code", "energy_above_hull_meV_per_atom": 5, "band_gap_eV": 0.0, "magnetic_order_without_4f_moments": "ferromagnetic", "kind_of_order_is_decided_in_this_method": false}, "notes_on_the_results": {"notes": ["Both edges belong to the majority spin.", "HSE06 can hold up moments and open a false gap in a compound of a 4d or 5d metal that is really a metal, as many ruthenates and molybdates are.", "The structure was relaxed as a metal's, since r²SCAN leaves it no gap.", "The remaining notes are on the crystal's structure and ground state.", "The magnetic order is undecided, since the lowest states are too close to rank with confidence.", "A distortion to a lower symmetry strains the crystal by up to 0.7% and shifts atoms by up to 0.04 Å, which is averaged out in the structure that is given.", "The ground state's Fermi level lies about 0.2 eV below a gap of about 0.5 eV, with 1 hole between them for every 19 atoms.", "The ground state leaves out spin–orbit coupling, which is strong on Ru, and can change or remove the moments, and with them the order and any gap."]}, "run_times": {"this_property": ["Our DFT code, HSE06 single point with band energies, 3 runs (19 atoms, 75 k-points, spin-polarised): from 21 min (bands at 7 k-points) to 34 min (bands at 12 k-points) on 16 vCPUs (Intel Xeon), summing to 77 min.", "Our DFT code, PBEsol+U single point, 6 runs (19 atoms, 18 k-points, spin-polarised): 22 to 30 s each on 4 vCPUs (Intel Xeon), summing to 2.7 min.", "Our DFT code, PBEsol+U search for the lowest filling of the orbitals (19 atoms, 18 k-points, spin-polarised, light settings): 2.5 min on 4 vCPUs (Intel Xeon).", "Together these used 21 vCPU-hours."]}}